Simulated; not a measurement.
{"formula": "LaHCl2", "space_group": "P6_3/mmc", "property": "band gap", "method": {"name": "HSE06, without phonons or spin–orbit coupling, but for the values that name the coupling", "program": "dft"}, "structure": {"cell": {"a": 4.033, "c": 12.839}, "sites": [["La", "2b", 0, 0, 0.25], ["H", "2c", "1/3", "2/3", 0.25], ["Cl", "4f", "1/3", "2/3", 0.6116]], "relaxed_in": "r²SCAN+rVV10", "starting_structure": "a calculated one, made by putting other elements into a structure from the Materials Project or the Crystallography Open Database and relaxing it with the learned potential PET-OMat"}, "values": {"band_gap_eV": 5.69, "gap_type": "direct", "valence_top_at": "Γ", "conduction_bottom_at": "Γ", "least_direct_gap_eV": 5.69, "band_gap_with_spin_orbit_eV": 5.69}, "ground_state": {"method": "r²SCAN+rVV10", "program": "dft", "energy_above_hull_meV_per_atom": 0, "band_gap_eV": 4.64, "magnetic_order": "none"}, "notes_on_the_results": {"notes": ["Spin–orbit coupling doesn't change the gap in r²SCAN on this structure, and so is taken not to change HSE06's."], "on_the_method": {"known_error": "In our tests on ten ionic halides to which it gave 4 to 6 eV, HSE06 was 1.1 to 2.6 eV narrower than the measured band gap."}}, "run_times": {"this_property": ["HSE06 single point with band energies (8 atoms, 50 k-points, bands at 5 k-points): 11 s on 16 vCPUs (AMD EPYC).", "r²SCAN single point, 2 runs (8 atoms): 3 s (72 k-points) and 4 s (243 k-points) on 4 vCPUs (AMD EPYC).", "r²SCAN single point with band energies, 2 runs (8 atoms, 72 k-points): 6 s (bands at 50 k-points) and 6 s (bands at 29 k-points) on 4 vCPUs (AMD EPYC).", "r²SCAN+SOC single point with band energies (8 atoms, 72 k-points, with a search for the band edges over many further k-points): 12 s on 16 vCPUs (AMD EPYC).", "Together these used 7.4 vCPU-minutes.", "Of these, the runs added for a study of the band edges with spin–orbit coupling (methods run: r²SCAN, r²SCAN+SOC) used 4.5 vCPU-minutes.", "A calculation may also rest on runs that weren't added for it."]}}